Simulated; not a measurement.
{"formula": "MnNi5", "space_group": "Cm", "property": "orbital make-up of the electronic states", "method": {"name": "r²SCAN, with Löwdin's projections of the states", "program": "our DFT code", "known_error": "In our tests on 61 crystals, our DFT code and VASP agreed within 0.05 eV on a centre and 1 point on a share nine times in ten, but another choice of orbitals often changes a share by 10 to 60% of itself, and typically moves a centre by 0.1 eV, or by 0.3 for an early metal's d and 0.7 for a metal's p."}, "notes": ["Our DFT code projects the states on free atoms' orbitals, made orthogonal by Löwdin's method, and our own script averages over energy, so counts and shares are approximate.", "A shell's centre is the mean energy of the middle 80% of its filled states, over all its element's atoms, and its marks are the means around their 10% and 90% points. Its count includes its share of the bonds, so a formally empty shell has one too.", "Energies are from the Fermi level, and states are counted down to −12 eV. A shell may have gaps between its marks, so its centre is a mean and needn't be a level. Weight in a distant band can pull a mark far out, and the centre too.", "Densities of states are of both spins, and are converged to about 5%, except beside narrow peaks and in dips. Those at the Fermi level are averaged over about 0.1 eV, so beside a steep edge they take in its tail.", "The rest of the states lies in shells that aren't named, such as most elements' outer s, or in no orbital, as between the atoms. Most metals' empty p shells aren't projected on, so their neighbours' counts and shares take in part of that weight.", "The remaining notes are on the crystal's structure and ground state.", "r²SCAN can give a metal moments that are too large, or that the real one lacks, and can choose the wrong order."], "caution": "The crystal's structure or ground state is in some doubt; see the notes after the results.", "values": {"filled_shells": {"Mn 3d": {"electrons_per_atom": 5.7, "centre_eV": -2.74, "lower_mark_eV": -4.9, "upper_mark_eV": -0.9}, "Ni 3d": {"electrons_per_atom": 8.8, "centre_eV": -2.3, "lower_mark_eV": -4.2, "upper_mark_eV": -0.8}}, "states_at_the_fermi_level_per_eV_per_atom": 0.94, "mean_states_per_eV_per_atom_in_ranges_from_the_fermi_level": {"−1.5 to 0 eV": 1.75, "−0.3 to 0 eV": 0.85, "0 to 0.3 eV": 1.08, "0 to 1.5 eV": 0.67}, "shares_at_the_fermi_level_percent": {"Ni 3d": 86, "Mn 3d": 4, "the rest": 10}, "states_at_the_fermi_level_per_eV_per_atom_of_its_element": {"Mn 3d": 0.22, "Ni 3d": 0.98}}, "structure": {"cell": {"a": 9.169, "b": 2.548, "c": 5.903, "beta": 105.94}, "sites": [["Mn", "2a", 0, 0, 0], ["Ni", "2a", 0.0491, 0, 0.6], ["Ni", "2a", 0.3301, 0, 0.663], ["Ni", "2a", 0.3812, 0, 0.274], ["Ni", "2a", 0.6631, 0, 0.3352], ["Ni", "2a", 0.7209, 0, 0.9385]], "relaxed_in": "r²SCAN", "starting_structure": "a calculated one from the Alexandria database"}, "ground_state": {"method": "r²SCAN", "program": "our DFT code", "energy_above_hull_meV_per_atom": 86, "magnetic_order": "ferromagnetic"}, "notes_on_the_results": {"notes": ["Within 1.5 eV of the Fermi level the density of states, per eV and atom and averaged over about 0.1 eV, is highest (2.94) at −1.25 eV. Within 1.5 eV of the Fermi level it is lowest (0.46) at the upper end of that range.", "The remaining notes are on the crystal's structure and ground state.", "Another structure of this formula, one from Alexandria in space group Cmmm, lies 79 meV per atom below the crystal."]}, "run_times": {"this_property": ["Our DFT code, r²SCAN single point with density of states (6 atoms, 1,176 k-points, 8,748-point k-mesh for the density of states, spin-polarised): 3.5 min on 16 vCPUs (AMD EPYC)."]}}